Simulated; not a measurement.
{"formula": "SnCl2", "space_group": "Pnma", "property": "orbital make-up of the electronic states", "method": {"name": "r²SCAN+rVV10, with Löwdin's projections of the states", "program": "our DFT code", "known_error": "In our tests on 61 crystals, our DFT code and VASP agreed within 0.05 eV on a centre and 1 point on a share nine times in ten, but another choice of orbitals often changes a share by 10 to 60% of itself, and typically moves a centre by 0.1 eV, or by 0.3 for an early metal's d and 0.7 for a metal's p."}, "notes": ["Our DFT code projects the states on free atoms' orbitals, made orthogonal by Löwdin's method, and our own script averages over energy, so counts and shares are approximate.", "A shell's centre is the mean energy of the middle 80% of its filled states, over all its element's atoms, and its marks are the means around their 10% and 90% points. Its count includes its share of the bonds, so a formally empty shell has one too.", "Energies are from the valence-band top, and states are counted down to −17 eV. A shell may have gaps between its marks, so its centre is a mean and needn't be a level. Weight in a distant band can pull a mark far out, and the centre too.", "The shares of the highest filled and the lowest empty state are means over any states that are degenerate with them. Those within 0.3 eV can differ, since a flatter band nearby can outweigh that state.", "The rest of the states lies in shells that aren't named, such as most elements' outer s, or in no orbital, as between the atoms.", "These states are calculated without spin–orbit coupling, which would split Sn 5p.", "The remaining notes are on the crystal's structure and ground state.", "The gap of a halide in r²SCAN+rVV10 is typically 25 to 35% too narrow, by our tests."], "structure": {"cell": {"a": 7.827, "b": 4.316, "c": 9.304}, "sites": [["Sn", "4c", 0.2305, 0.25, 0.0708], ["Cl", "4c", 0.0226, 0.25, 0.8479], ["Cl", "4c", 0.143, 0.25, 0.4223]], "relaxed_in": "r²SCAN+rVV10", "starting_structure": "a measured one from the Crystallography Open Database"}, "values": {"filled_shells": {"Sn 5s": {"electrons_per_atom": 1.9, "centre_eV": -4.3, "lower_mark_eV": -7.2, "upper_mark_eV": -0.3}, "Sn 5p": {"electrons_per_atom": 1.3, "centre_eV": null, "lower_mark_eV": null, "upper_mark_eV": -1.3}, "Cl 3p": {"electrons_per_atom": 5.4, "centre_eV": -2.38, "lower_mark_eV": -4.5, "upper_mark_eV": -0.8}}, "shares_within_0.3_eV_of_the_valence_band_top_percent": {"Cl 3p": 61, "Sn 5s": 33, "Sn 5p": 5, "the rest": 1}, "shares_within_0.3_eV_of_the_conduction_band_bottom_percent": {"Sn 5p": 77, "Cl 3p": 8, "Sn 5s": 1, "the rest": 14}, "shares_of_the_highest_filled_state_percent": {"Cl 3p": 58, "Sn 5s": 36, "Sn 5p": 5, "the rest": 1}, "shares_of_the_lowest_empty_state_percent": {"Sn 5p": 77, "Cl 3p": 5, "Sn 5s": 2, "the rest": 15}}, "ground_state": {"method": "r²SCAN+rVV10", "program": "our DFT code", "energy_above_hull_meV_per_atom": 0, "magnetic_order": "none"}, "notes_on_the_results": {"notes": ["Part of Sn 5p lies far down, among the s bands, which pull its lower mark down to −14.8 eV, and can pull its centre too, which comes out at −4.66 eV, so neither is given as a value."]}, "run_times": {"this_property": ["Our DFT code, r²SCAN+rVV10 single point with density of states (12 atoms, 72 k-points, 546-point k-mesh for the density of states): 15 s on 16 vCPUs (AMD EPYC)."]}}